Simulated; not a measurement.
{"formula": "Co5Al", "space_group": "Cmmm", "property": "magnetic moments under pressure", "method": {"name": "r²SCAN, from cells of slightly less and more volume with the shape and atoms relaxed, at 0 K", "program": "dft", "known_error": "In our tests of r²SCAN on three strongly magnetic metals, the net moment's fall with pressure was within 12% of the measured one in two of them, but three times too small in YFe₂, and in 29 crystals whose d ln m/d ln V was 1 or more, another meta-GGA found no magnetic order in half, and typically differed by a factor of two in the rest."}, "notes": ["The remaining notes are on the crystal's structure and ground state.", "r²SCAN puts the magnetic metals Cr, Fe and Co too low in energy beside many of their compounds, so one that has been made can seem unstable, most of all where that element is among its competing phases.", "r²SCAN can give a metal moments that are too large, or that the real one lacks, and can choose the wrong order."], "values": {"log_moment_slope_with_log_volume": 0.48, "hydrostatic_bulk_modulus_GPa": 188}, "structure": {"cell": {"a": 3.573, "b": 10.508, "c": 3.594}, "sites": [["Co", "2a", 0, 0, 0], ["Co", "4i", 0, 0.3298, 0], ["Co", "4j", 0, 0.1721, 0.5], ["Al", "2c", 0.5, 0, 0.5]], "relaxed_in": "r²SCAN", "starting_structure": "a calculated one from the Alexandria database"}, "ground_state": {"method": "r²SCAN", "program": "dft", "energy_above_hull_meV_per_atom": 73, "magnetic_order": "ferromagnetic"}, "notes_on_the_results": {"notes": ["With 2% less and more volume (steps of 0.02 in ln V), and the shape and atoms relaxed, in the same magnetic order, the pressure changes by +3.93 and −3.59 GPa, which is a bulk modulus of 188 GPa. Each 1% of volume changes a by 0.29%, b by 0.39% and c by 0.32%.", "The integral of the spin density's size, which is 1.58 μB per atom, changes by −0.97% when squeezed and by +0.94% when stretched, so d ln m/d ln V is 0.48. The net moment changes by −0.071 and +0.067 μB per formula unit."]}, "run_times": {"this_property": ["r²SCAN relaxation in a fixed cell, 8 runs (6 atoms, 1,344 k-points, spin-polarised): from 16 s (2 steps) to 23 s (3 steps) on 16 vCPUs (AMD EPYC), summing to 2.6 min."]}}